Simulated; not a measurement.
{"fragment": "SiCl3CH3", "formula": "SiCH3Cl3", "face": "Mo₅Si₃(110)", "about": "Part of a network of reactions for the thermal atomic layer deposition of Mo5Si3 on itself. The slab was cut from the crystal at rev-vdW-DF2's lattice (a = 9.661, c = 4.905 Å), and is 6.8 Å thick, with its lowest 39% of atoms held and Si outermost. In rev-vdW-DF2 it had the lowest surface energy of 18 endings of 3 low-index faces that aren't polar, each in its smallest cell, at chemical potentials midway between those of the film's equilibria with its two neighbouring solids. In rev-vdW-DF2's tests of this slab with Cl, CO and an adatom, a finer k-mesh than the energies' moved an energy of adsorption by up to 0.01 eV (0.7%), a wider cell (where the site was the same) by 0.010 eV (0.5%), and more held layers by 0.11 eV (5.8%), where the percentages are of those energies' mean size.", "method": "Plane-wave PAW DFT. rev-vdW-DF2 made the structures and vibrations, from starts that learned potentials proposed, and r²SCAN+rVV10, optB88-vdW and RPBE are single points on those structures. optB88-vdW is close kin to rev-vdW-DF2, so their agreement shows little, and RPBE has no dispersion, so it binds large fragments too weakly. A star marks what is adsorbed. Each fragment is alone in its cell on a clean face, where a film that grows is crowded and rough. Energies are electronic, with no zero-point energy unless they say so. The slab is Mo30Si24, with its lowest 21 atoms held, in a cell of 1.01 nm² by 25 Å, with a dipole correction. Its k-mesh is 2×2 shifted for structures and 3×3 for energies, which are extrapolated from a Gaussian smearing of 0.2 eV. Each energy had a search for lower electronic states. rev-vdW-DF2's also tested for a magnet, and the other methods have spin only where it found one. Free molecules and solids were relaxed in rev-vdW-DF2 too, in cells and meshes of their own, and each method has one cutoff for them and the slab. Atoms count as bonded within 1.22 times the sum of their covalent radii plus 0.1 Å, and hollows of different stacking aren't told apart. Wavenumbers are with the slab held still, so by the reduced mass the stretch of a bond to one of its atoms is too low, by up to about half where that atom is much the lighter.", "search": "The learned potential PET-MAD relaxed 112 starts, which were made by bringing the free molecule down onto the face, so a form that lies behind a barrier isn't among them. It then tried 96 changes to the lowest. Another learned potential relaxed 144 more starts. DFT relaxed 5 of the proposed structures.", "known_errors": ["Against 9 binding energies of H, O and small molecules on Ru, Rh and Ir, derived from measurements, the mean absolute error was 0.33 eV (29% of the mean size) in rev-vdW-DF2, 0.49 (43%) in r²SCAN+rVV10, 0.33 (29%) in optB88-vdW and 0.29 (25%) in RPBE. In rev-vdW-DF2, all of them were too strong. RPBE's error is mostly that of NH₃ and two alkanes, which it binds too weakly or not at all. In rev-vdW-DF2, 7 differences between them of over 0.2 eV (0.61 on average) were 25% off, and 100% had the right sign. So rev-vdW-DF2 missed our pass mark (0.2 eV and 25%, with differences under 50% off and 85% right in sign). Trends between faces are barely tested. No measured case had a halogen, a precursor or a large ligand, or was on Mo or a compound.", "A random 75 early fragments were searched again, about three times as hard and from another seed. In rev-vdW-DF2 that found a state over 0.1 eV lower (3% of a mean formation energy) in 6 of them, by at most 0.8 eV. The larger ones among them had had about 50 to 65 starts on PET-MAD, where later ones have 112."], "adsorption_energy_eV": {"reaction": "SiCl3CH3(g) → SiCl3CH3*", "rev-vdW-DF2": -0.42, "r²SCAN+rVV10": -0.45, "optB88-vdW": -0.53, "RPBE": 0.22, "range": "0.75 eV, 185% of their mean size (0.11 eV without RPBE)", "signs": "differ, but only by RPBE's"}, "formation_energy_eV": {"reaction": "CH4(g) + SiH4(g) + 3 HCl(g) → SiCl3CH3* + 4 H2(g)", "rev-vdW-DF2": -2.8, "r²SCAN+rVV10": -2.94, "optB88-vdW": -2.99, "RPBE": -1.74, "range": "1.25 eV, 48% of their mean size (0.19 eV without RPBE)", "signs": "agree"}, "desorption": {"about": "Whole, by detailed balance with an ideal gas, assuming that every collision sticks with no barrier, on 15 sites a nm². It may react sooner. The adsorbate's atoms vibrate harmonically on a rigid slab, with imaginary modes and those under 50 cm⁻¹ raised to that, which understates the entropy of what is loosely bound.", "°C": [200, 300, 400], "rev-vdW-DF2_zero_point_change_on_adsorbing_eV": 0.01, "free_energy_of_adsorption_at_10_Pa_eV": {"rev-vdW-DF2": [0.79, 1.03, 1.26], "r²SCAN+rVV10": [0.76, 1.0, 1.23], "optB88-vdW": [0.68, 0.91, 1.15]}, "log10_rate_constant_per_s": {"rev-vdW-DF2": [12.2, 12.8, 13.2], "r²SCAN+rVV10": [11.9, 12.6, 13.0], "optB88-vdW": [11.0, 11.8, 12.3], "range": [1.2, 1.0, 0.9]}, "unbound_at_this_structure_or_too_weakly_bound_for_a_rate_in": ["RPBE"]}, "in_rev-vdW-DF2": {"bonded": "no bond to the slab", "bonds_to_the_slab_Å": "none, and the nearest contact is 3.14 Å", "own_bonds_Å": {"C1–H2": 1.1, "C1–H3": 1.1, "C1–H4": 1.1, "C1–Si5": 1.85, "Si5–Cl6": 2.06, "Si5–Cl7": 2.06, "Si5–Cl8": 2.05}, "bader_charge_e": -0.05, "bader_charges_e": {"C1": -0.75, "H2": 0.04, "H3": 0.04, "H4": 0.03, "Si5": 2.82, "Cl6": -0.76, "Cl7": -0.75, "Cl8": -0.73}, "work_function_eV": {"clean": 4.92, "with_it": 4.94}, "largest_move_of_a_slab_atom_Å": 0.01, "wavenumbers_cm-1": "7 14 20 26 31 40 148 149 169 208 210 220 422 535 554 738 789 795 1240 1388 1391 2937 3017 3034", "structure_Å": "C1 0.00 0.00 3.11; H2 -1.02 -0.39 3.26; H3 0.71 -0.61 3.68; H4 0.25 -0.07 2.04; Si5 0.09 1.76 3.67; Cl6 -1.27 2.92 2.66; Cl7 1.97 2.52 3.30; Cl8 -0.29 1.93 5.67"}, "run_times": ["a search for a fragment's poses with the learned potential PET-MAD (62 atoms): 338 s on 16 vCPUs (AMD EPYC).", "relaxations with a learned potential, and not DFT (62 atoms): 22 s on one shared H100.", "rev-vdW-DF2 relaxation of a slab, 6 runs (54 to 62 atoms): 20 to 554 s each on 16 vCPUs (AMD EPYC, Intel Xeon).", "rev-vdW-DF2 single point on a slab, with a search for lower electronic states, 3 runs (54 to 62 atoms): 17 to 251 s each on 16 vCPUs (AMD EPYC, Intel Xeon).", "r²SCAN+rVV10 single point on a slab, with a search for lower electronic states, 2 runs (54 to 62 atoms): 51 to 125 s each on 16 vCPUs (AMD EPYC, Intel Xeon).", "optB88-vdW single point on a slab, with a search for lower electronic states, 2 runs (54 to 62 atoms): 41 to 55 s each on 16 vCPUs (AMD EPYC, Intel Xeon).", "RPBE single point on a slab, with a search for lower electronic states, 2 runs (54 to 62 atoms): 41 s each on 16 vCPUs (AMD EPYC, Intel Xeon).", "rev-vdW-DF2 force constants of an adsorbate by finite differences in the DFT code, 2 runs (62 atoms): 207 to 247 s each on 16 vCPUs (AMD EPYC)."]}